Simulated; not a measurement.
{"fragment": "cyclo[C(CH3)(SiI2)CHCHCHCH]", "formula": "SiC6H7I2", "face": "PtSi(011)", "about": "Part of a network of reactions for the thermal atomic layer deposition of PtSi on itself. The slab was cut from the crystal at rev-vdW-DF2's lattice (a = 5.657, b = 3.626, c = 5.967 Å), and is 8.2 Å thick, with its lowest 50% of atoms held and Si outermost. In rev-vdW-DF2 it had the lowest surface energy of 37 endings of 9 low-index faces that aren't polar, each in its smallest cell, at chemical potentials midway between those of the film's equilibria with its two neighbouring solids. In rev-vdW-DF2's tests of this slab with Cl, CO and an adatom, a finer k-mesh than the energies' moved an energy of adsorption by up to 0.02 eV (1.4%), and more held layers by 0.11 eV (9.7%), where the percentages are of those energies' mean size.", "method": "Plane-wave PAW DFT. rev-vdW-DF2 made the structures and vibrations, from starts that learned potentials proposed, and r²SCAN+rVV10, optB88-vdW and RPBE are single points on those structures. optB88-vdW is close kin to rev-vdW-DF2, so their agreement shows little, and RPBE has no dispersion, so it binds large fragments too weakly. A star marks what is adsorbed. Each fragment is alone in its cell on a clean face, where a film that grows is crowded and rough. Energies are electronic, with no zero-point energy unless they say so. The slab is Pt48Si48, with its lowest 48 atoms held, in a cell of 1.58 nm² by 25 Å, with a dipole correction. Its k-mesh is 2×2 shifted for structures and 2×2 shifted for energies, which are extrapolated from a Gaussian smearing of 0.2 eV. Each energy had a search for lower electronic states. rev-vdW-DF2's also tested for a magnet, and the other methods have spin only where it found one. Free molecules and solids were relaxed in rev-vdW-DF2 too, in cells and meshes of their own, and each method has one cutoff for them and the slab. Atoms count as bonded within 1.22 times the sum of their covalent radii plus 0.1 Å, and hollows of different stacking aren't told apart. Wavenumbers are with the slab held still, so by the reduced mass the stretch of a bond to one of its atoms is too low, by up to about half where that atom is much the lighter.", "search": "The learned potential PET-MAD relaxed 112 starts, which were made by docking it at random sites. It then tried 96 changes to the lowest. Another learned potential relaxed 144 more starts. DFT relaxed 3 of the proposed structures.", "known_errors": ["Against 9 binding energies of H, O and small molecules on Ru, Rh and Ir, derived from measurements, the mean absolute error was 0.33 eV (29% of the mean size) in rev-vdW-DF2, 0.49 (43%) in r²SCAN+rVV10, 0.33 (29%) in optB88-vdW and 0.29 (25%) in RPBE. In rev-vdW-DF2, all of them were too strong. RPBE's error is mostly that of NH₃ and two alkanes, which it binds too weakly or not at all. In rev-vdW-DF2, 7 differences between them of over 0.2 eV (0.61 on average) were 25% off, and 100% had the right sign. So rev-vdW-DF2 missed our pass mark (0.2 eV and 25%, with differences under 50% off and 85% right in sign). Trends between faces are barely tested. No measured case had a halogen, a precursor or a large ligand, or was on Mo or a compound.", "A random 75 early fragments were searched again, about three times as hard and from another seed. In rev-vdW-DF2 that found a state over 0.1 eV lower (3% of a mean formation energy) in 6 of them, by at most 0.8 eV. The larger ones among them had had about 50 to 65 starts on PET-MAD, where later ones have 112."], "first_starts_that_became_something_else_on_PET-MAD": {"cyclo[C(CH3)(SiI)CHCHCHCH]* + I*": 23, "cyclo[C(CH3)CH(SiI)CHCHCH]* + I*": 4, "cyclo[C(CH3)CH(SiI2)CHCHCH]*": 4, "[CH3][C]12[CH][CH][CH][CH]1[Si]2[I]* + I*": 2, "others": 8}, "formation_energy_eV": {"reaction": "6 CH4(g) + SiH4(g) + 2 HI(g) → cyclo[C(CH3)(SiI2)CHCHCHCH]* + 11.5 H2(g)", "rev-vdW-DF2": 2.36, "r²SCAN+rVV10": 2.81, "optB88-vdW": 2.31, "RPBE": 5.49, "range": "3.18 eV, 98% of their mean size (0.50 eV without RPBE)", "signs": "agree"}, "in_rev-vdW-DF2": {"bonded": "Si to 1 Pt; I to 1 Si; C to 1 Si (×2)", "bonds_to_the_slab_Å": {"Si6–Pt(s)": [2.37], "I7–Si(s)": [2.99], "C9–Si(s)": [1.97], "C15–Si(s)": [2.0]}, "own_bonds_Å": {"C1–C5": 1.53, "C5–Si6": 1.91, "Si6–I7": 2.59, "Si6–I8": 2.54, "C5–C9": 1.58, "C9–C11": 1.5, "C11–C13": 1.35, "C5–C15": 1.57, "C13–C15": 1.5}, "bader_charge_e": -0.8, "bader_charges_e": {"C1": 0.02, "C5": -0.6, "Si6": 1.61, "I7": -0.36, "I8": -0.43, "C9": -0.58, "C11": -0.05, "C13": -0.04, "C15": -0.56}, "work_function_eV": {"clean": 5.07, "with_it": 4.57}, "d_band_centre_of_the_bonded_atoms_when_clean_eV": -3.52, "largest_move_of_a_slab_atom_Å": 0.22, "poses_and_their_eV_above_it_on_the_structures_mesh": [["Si to 1 Pt; I to 1 Si; C to 1 Si (×2)", 0.0], ["Si to 1 Pt; C to 1 Si (×2)", 0.19], ["Si to 1 Pt; I to 1 Si; C to 1 Si (×2)", 0.31]], "structure_Å": "C1 0.00 0.00 3.95; H2 0.91 -0.41 4.41; H3 -0.17 1.01 4.35; H4 -0.85 -0.64 4.24; C5 0.15 0.03 2.42; Si6 -1.26 0.88 1.46; I7 -3.57 0.18 2.39; I8 -1.17 3.25 2.38; C9 0.50 -1.41 1.90; H10 0.01 -2.20 2.50; C11 2.00 -1.41 1.99; H12 2.60 -2.32 1.95; C13 2.50 -0.16 2.03; H14 3.56 0.09 2.00; C15 1.42 0.87 2.01; H16 1.58 1.74 2.67; Pt(s) -0.75 0.46 -0.81; Si(s) -4.74 1.17 -0.17; Si(s) 0.10 -1.70 0.00; Si(s) 1.36 1.50 0.10"}, "run_times": ["a search for a fragment's poses with the learned potential PET-MAD (112 atoms): 726 s on 16 vCPUs (AMD EPYC).", "relaxations with a learned potential, and not DFT (112 atoms): 25 s on one shared H100.", "rev-vdW-DF2 relaxation of a slab, 4 runs (96 to 112 atoms): 43 to 248 s each on 16 vCPUs (AMD EPYC).", "rev-vdW-DF2 single point on a slab, with a search for lower electronic states, 3 runs (96 to 112 atoms): 25 to 405 s each on 16 vCPUs (AMD EPYC).", "r²SCAN+rVV10 single point on a slab, with a search for lower electronic states, 2 runs (96 to 112 atoms): 137 to 219 s each on 16 vCPUs (AMD EPYC).", "optB88-vdW single point on a slab, with a search for lower electronic states, 2 runs (96 to 112 atoms): 42 to 85 s each on 16 vCPUs (AMD EPYC, Intel Xeon).", "RPBE single point on a slab, with a search for lower electronic states, 2 runs (96 to 112 atoms): 25 to 38 s each on 16 vCPUs (AMD EPYC).", "rev-vdW-DF2 force constants of an adsorbate by finite differences in the DFT code, 3 runs (112 atoms): 667 to 1,616 s each on 16 vCPUs (AMD EPYC, Intel Xeon)."]}